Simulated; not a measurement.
{"material": "amorphous Ga₀.₆Al₀.₄O₁.₅ on GaN", "family": "amorphous insulators on GaN and silicon carbide", "design": {"channel": "GaN", "host": "Ga", "guest": "Al", "share": 0.4, "nitrogen": 0}, "what": "one cell of amorphous Ga₀.₆Al₀.₄O₁.₅", "formula": "Al20Ga30O75", "method": "Quenched from the melt with the learned potential PET-MAD, which also gave the vibrations, and relaxed with its cell in r²SCAN (our DFT code). The gap with vibrations is from one snapshot, so its difference from the gap at rest is noisy. A gap is at Γ. It passes over one filled level for every 20 anions, and up to as many empty ones that are spread over fewer than ten atoms. The optical permittivity is from r²SCAN in VASP.", "check_against_measurements": {"summary": "Barriers for holes were compared with 18 photoemission values from three groups, mostly of simple oxides on GaN. A change of insulator within one group's values was 0.63 eV off, against 1.03 eV for predicting no change, but among the metal oxides alone it was hardly better than predicting no change. Barriers for electrons failed the same check (1.6 eV off, no better than no change), and oxynitrides, the interface's own dipole and the other properties are unchecked.", "properties": {"barrier for holes": {"bar": "missed, with an error in a change of 0.63 eV, where 0.5 was allowed and predicting no change gives 1.03", "least_change_taken_as_resolved": "0.65 eV"}}, "failed": {"barrier for electrons": "an error in a change of 1.63 eV, against a bar of 0.50 and 1.60 for predicting no change"}}, "known_limit": "Against 12 measured cases on GaN and SiC, ten of this method's conduction edges were within about 0.8 eV, as often high as low. MgO's was about 3 eV too low, and that of an oxide of Al and Ti 1.5 eV too high. So a change in the barrier for electrons between insulators was no better than predicting none.", "caveats": ["By our own rule, a cell is partly crystallised if its cations' strongest Bragg peak is over half a perfect crystal's. Glassy ones have 0.15 to 0.4 of it, and some lie between.", "The hybrid's gaps of these glasses can miss those of real films by about 2 eV either way. Silica's is 9.9 eV against a measured 8.9 (Afanas'ev and Stesmans, 2000), and MgO's barriers on GaN are 2.3 eV for holes and 0.1 for electrons, against a measured 1.2 and 2.8 (Supardan and colleagues, 2019)."], "quench_ps": 14.7, "partly_crystallised": false, "density_g_cm3": 4.282, "optical_permittivity_zz": 3.125, "gap_ev": {"r2scan": 3.093, "hse06": 4.254, "dielectric_dependent_pbe0": 5.708, "dielectric_dependent_pbe0_with_vibrations": 5.411}, "cations": {"Al": {"anions_around": 4.55, "median_bond_angstrom": 1.805}, "Ga": {"anions_around": 4.3, "median_bond_angstrom": 1.876}}, "largest_force_left_ev_angstrom": 0.045, "structure_from_learned_potential": {"lattice_angstrom": [[11.381, 0.0, 0.0], [0.0, 11.381, 0.0], [0.0, 0.0, 11.381]], "sites_fractional": [["O", 0.8979, 0.5694, 0.025], ["O", 0.5636, 0.4298, 0.8142], ["O", 0.0964, 0.403, 0.9792], ["O", 0.7159, 0.138, 0.8694], ["Al", 0.4248, 0.5841, 0.992], ["O", 0.678, 0.5267, 0.1492], ["Al", 0.484, 0.3315, 0.9048], ["O", 0.7384, 0.6426, 0.4069], ["Al", 0.7801, 0.2245, 0.9828], ["O", 0.7103, 0.7846, 0.0573], ["O", 0.9235, 0.8236, 0.4266], ["O", 0.3155, 0.044, 0.1107], ["Ga", 0.3409, 0.8903, 0.7559], ["O", 0.4821, 0.8086, 0.723], ["Al", 0.4384, 0.6316, 0.3822], ["O", 0.9217, 0.1699, 0.9443], ["Al", 0.5924, 0.7006, 0.7923], ["Al", 0.3123, 0.1987, 0.7929], ["Al", 0.2317, 0.9906, 0.2316], ["Al", 0.1103, 0.204, 0.6652], ["Ga", 0.2262, 0.6916, 0.1883], ["Ga", 0.972, 0.0112, 0.9473], ["Ga", 0.0444, 0.7405, 0.5148], ["Ga", 0.2196, 0.9678, 0.4977], ["O", 0.1009, 0.7006, 0.9213], ["Al", 0.4126, 0.3362, 0.1249], ["Ga", 0.2463, 0.9998, 0.9667], ["O", 0.0294, 0.2602, 0.1404], ["Al", 0.5084, 0.3532, 0.407], ["O", 0.9045, 0.5121, 0.2825], ["O", 0.7324, 0.1487, 0.554], ["Ga", 0.0701, 0.2358, 0.9726], ["O", 0.5358, 0.99, 0.9541], ["O", 0.9, 0.9933, 0.2099], ["Ga", 0.1217, 0.4019, 0.1569], ["O", 0.8384, 0.9837, 0.6938], ["Ga", 0.9802, 0.5696, 0.8788], ["Al", 0.5139, 0.4871, 0.6799], ["O", 0.4946, 0.8912, 0.1451], ["O", 0.4082, 0.7009, 0.516], ["O", 0.5336, 0.707, 0.2888], ["O", 0.8735, 0.3948, 0.5007], ["Ga", 0.8017, 0.7656, 0.9136], ["Ga", 0.8049, 0.1568, 0.7143], ["O", 0.718, 0.8645, 0.2797], ["O", 0.6688, 0.8401, 0.5539], ["O", 0.299, 0.8559, 0.9187], ["O", 0.9554, 0.6013, 0.5507], ["O", 0.0807, 0.341, 0.5819], ["O", 0.6891, 0.8242, 0.8094], ["O", 0.8822, 0.4677, 0.7727], ["Al", 0.82, 0.8708, 0.1477], ["Ga", 0.0155, 0.3309, 0.4308], ["O", 0.1185, 0.0569, 0.5899], ["O", 0.3396, 0.3933, 0.4306], ["O", 0.9637, 0.1561, 0.6926], ["O", 0.6691, 0.3103, 0.3686], ["O", 0.7458, 0.2003, 0.1283], ["O", 0.9353, 0.7712, 0.1959], ["Ga", 0.4895, 0.84, 0.558], ["O", 0.0971, 0.0412, 0.2873], ["Ga", 0.3424, 0.3546, 0.5831], ["Ga", 0.8632, 0.5453, 0.4303], ["Ga", 0.7902, 0.2569, 0.4549], ["O", 0.5959, 0.0339, 0.6947], ["Ga", 0.9897, 0.4689, 0.6501], ["O", 0.5993, 0.6075, 0.6723], ["O", 0.1012, 0.5141, 0.7664], ["Al", 0.7289, 0.4317, 0.8025], ["O", 0.4905, 0.1918, 0.4786], ["O", 0.4802, 0.2225, 0.0311], ["O", 0.3164, 0.048, 0.8263], ["O", 0.5091, 0.915, 0.4088], ["O", 0.3243, 0.6766, 0.0654], ["O", 0.049, 0.9451, 0.8211], ["O", 0.1097, 0.0676, 0.0162], ["Ga", 0.4611, 0.0681, 0.3857], ["O", 0.9269, 0.2096, 0.3725], ["Al", 0.2525, 0.7082, 0.9173], ["Ga", 0.2111, 0.443, 0.8675], ["Ga", 0.9553, 0.6143, 0.1722], ["Ga", 0.2221, 0.5029, 0.396], ["O", 0.7115, 0.5972, 0.8859], ["O", 0.7507, 0.3752, 0.9523], ["O", 0.4713, 0.4439, 0.0271], ["Al", 0.748, 0.5197, 0.0182], ["Ga", 0.2902, 0.6466, 0.6228], ["O", 0.2686, 0.3523, 0.1437], ["Al", 0.9957, 0.9899, 0.6741], ["O", 0.3055, 0.028, 0.3648], ["O", 0.1128, 0.5746, 0.1668], ["Al", 0.0554, 0.7874, 0.7933], ["O", 0.3465, 0.9334, 0.5945], ["O", 0.3054, 0.6102, 0.3072], ["O", 0.1413, 0.8433, 0.4256], ["Al", 0.5745, 0.0848, 0.8387], ["Ga", 0.478, 0.059, 0.0958], ["O", 0.4913, 0.318, 0.2521], ["Al", 0.7024, 0.9176, 0.6835], ["O", 0.5456, 0.0913, 0.2439], ["O", 0.872, 0.9002, 0.9944], ["Ga", 0.5874, 0.2089, 0.622], ["O", 0.7189, 0.3019, 0.707], ["O", 0.1781, 0.8453, 0.1985], ["Ga", 0.5615, 0.8336, 0.0104], ["O", 0.175, 0.6056, 0.516], ["Ga", 0.7649, 0.8052, 0.4262], ["O", 0.149, 0.2205, 0.8212], ["O", 0.0335, 0.8331, 0.6446], ["O", 0.5105, 0.7005, 0.9311], ["Ga", 0.6313, 0.2347, 0.2276], ["O", 0.917, 0.7123, 0.8143], ["O", 0.5175, 0.365, 0.5817], ["Ga", 0.9749, 0.1353, 0.2303], ["Al", 0.5646, 0.857, 0.2759], ["O", 0.2762, 0.2266, 0.6432], ["O", 0.5334, 0.5093, 0.3865], ["O", 0.2365, 0.7486, 0.7388], ["Ga", 0.6446, 0.5815, 0.288], ["O", 0.3321, 0.336, 0.8644], ["O", 0.1147, 0.4033, 0.3326], ["O", 0.315, 0.5687, 0.8814], ["O", 0.4868, 0.2066, 0.7907], ["O", 0.3569, 0.5005, 0.6611], ["Ga", 0.021, 0.8853, 0.2959]]}, "structure_after_r2scan": {"lattice_angstrom": [[11.567, 0.262, 0.527], [0.262, 11.124, -0.02], [0.527, -0.02, 11.578]], "sites_fractional": [["O", 0.914, 0.5595, 0.0153], ["O", 0.5179, 0.4512, 0.8514], ["O", 0.1026, 0.394, 0.0155], ["O", 0.7115, 0.1552, 0.8492], ["Al", 0.4354, 0.5667, 0.9603], ["O", 0.6928, 0.5111, 0.1512], ["Al", 0.4551, 0.3259, 0.9228], ["O", 0.764, 0.6328, 0.3841], ["Al", 0.7729, 0.2366, 0.9626], ["O", 0.7027, 0.7923, 0.0474], ["O", 0.9286, 0.8253, 0.4017], ["O", 0.3022, 0.0278, 0.1176], ["Ga", 0.3429, 0.8944, 0.7546], ["O", 0.4812, 0.7946, 0.7059], ["Al", 0.4374, 0.6151, 0.3864], ["O", 0.9173, 0.1802, 0.9543], ["Al", 0.5909, 0.7088, 0.7736], ["Al", 0.2962, 0.2069, 0.8001], ["Al", 0.2263, 0.9705, 0.2463], ["Al", 0.1005, 0.2107, 0.6817], ["Ga", 0.2454, 0.6713, 0.2008], ["Ga", 0.9693, 0.0191, 0.9468], ["Ga", 0.0385, 0.7677, 0.5049], ["Ga", 0.2239, 0.9615, 0.5143], ["O", 0.1129, 0.7633, 0.9382], ["Al", 0.3973, 0.3324, 0.148], ["Ga", 0.2451, 0.9957, 0.9734], ["O", 0.0209, 0.2531, 0.1576], ["Al", 0.5091, 0.3375, 0.4204], ["O", 0.9373, 0.502, 0.2465], ["O", 0.7252, 0.1746, 0.5656], ["Ga", 0.0606, 0.2366, 0.9868], ["O", 0.538, 0.989, 0.9529], ["O", 0.8912, 0.9968, 0.1989], ["Ga", 0.0893, 0.4017, 0.1858], ["O", 0.8365, 0.9843, 0.6588], ["Ga", 0.9579, 0.5766, 0.8594], ["Al", 0.5541, 0.4468, 0.696], ["O", 0.4861, 0.879, 0.1474], ["O", 0.4041, 0.7008, 0.5121], ["O", 0.5384, 0.689, 0.2906], ["O", 0.8637, 0.3999, 0.4771], ["Ga", 0.7958, 0.7853, 0.8995], ["Ga", 0.7904, 0.208, 0.7055], ["O", 0.7139, 0.8589, 0.2677], ["O", 0.6693, 0.8409, 0.537], ["O", 0.3276, 0.8563, 0.919], ["O", 0.9942, 0.6061, 0.5093], ["O", 0.0708, 0.3381, 0.5909], ["O", 0.6913, 0.8248, 0.7863], ["O", 0.9027, 0.5029, 0.7302], ["Al", 0.809, 0.8786, 0.1315], ["Ga", 0.0071, 0.3084, 0.4566], ["O", 0.1169, 0.0677, 0.5961], ["O", 0.3513, 0.3741, 0.4498], ["O", 0.9462, 0.1713, 0.6988], ["O", 0.665, 0.2892, 0.3547], ["O", 0.7106, 0.2017, 0.0957], ["O", 0.9275, 0.7737, 0.1672], ["Ga", 0.488, 0.8371, 0.5455], ["O", 0.084, 0.0217, 0.2873], ["Ga", 0.3146, 0.3988, 0.6054], ["Ga", 0.9015, 0.5416, 0.4007], ["Ga", 0.7805, 0.2658, 0.4447], ["O", 0.5876, 0.032, 0.6922], ["Ga", 0.0475, 0.5024, 0.636], ["O", 0.6423, 0.5769, 0.701], ["O", 0.1019, 0.5184, 0.7955], ["Al", 0.7541, 0.4863, 0.7824], ["O", 0.4923, 0.1688, 0.4667], ["O", 0.4492, 0.2159, 0.046], ["O", 0.3051, 0.0509, 0.8277], ["O", 0.504, 0.9036, 0.3973], ["O", 0.3434, 0.6778, 0.0703], ["O", 0.0404, 0.9659, 0.8095], ["O", 0.1007, 0.0609, 0.0188], ["Ga", 0.4464, 0.057, 0.3737], ["O", 0.9246, 0.1903, 0.391], ["Al", 0.2547, 0.7239, 0.9543], ["Ga", 0.2002, 0.4584, 0.9001], ["Ga", 0.9785, 0.6205, 0.1394], ["Ga", 0.252, 0.4298, 0.3499], ["O", 0.7481, 0.6107, 0.8915], ["O", 0.77, 0.3906, 0.9269], ["O", 0.4365, 0.4401, 0.0484], ["Al", 0.7653, 0.5192, 0.0178], ["Ga", 0.3071, 0.6464, 0.6408], ["O", 0.255, 0.3557, 0.2051], ["Al", 0.9831, 0.0013, 0.6718], ["O", 0.2935, 0.0253, 0.3672], ["O", 0.1306, 0.5758, 0.1588], ["Al", 0.0748, 0.8062, 0.7939], ["O", 0.3574, 0.9473, 0.5961], ["O", 0.3088, 0.5846, 0.3198], ["O", 0.1749, 0.8277, 0.4462], ["Al", 0.5753, 0.0892, 0.8383], ["Ga", 0.4635, 0.0516, 0.096], ["O", 0.4814, 0.3173, 0.2632], ["Al", 0.7076, 0.9209, 0.6613], ["O", 0.5331, 0.0827, 0.2328], ["O", 0.8522, 0.9219, 0.9832], ["Ga", 0.5629, 0.1746, 0.6032], ["O", 0.7077, 0.359, 0.7113], ["O", 0.174, 0.8246, 0.2121], ["Ga", 0.5513, 0.8244, 0.0066], ["O", 0.2058, 0.535, 0.5852], ["Ga", 0.7693, 0.8004, 0.4049], ["O", 0.1325, 0.2226, 0.8304], ["O", 0.0303, 0.8402, 0.644], ["O", 0.5223, 0.6936, 0.9171], ["Ga", 0.6169, 0.2261, 0.2194], ["O", 0.9368, 0.7351, 0.824], ["O", 0.5277, 0.339, 0.5851], ["Ga", 0.9702, 0.1275, 0.2415], ["Al", 0.5637, 0.84, 0.265], ["O", 0.271, 0.2524, 0.6586], ["O", 0.5428, 0.4962, 0.3986], ["O", 0.233, 0.772, 0.7275], ["Ga", 0.6556, 0.5633, 0.2939], ["O", 0.3081, 0.3331, 0.8897], ["O", 0.0973, 0.4004, 0.3597], ["O", 0.3015, 0.5828, 0.8896], ["O", 0.476, 0.2081, 0.8082], ["O", 0.4046, 0.5124, 0.6692], ["Ga", 0.0067, 0.8787, 0.2589]]}, "run_times": ["r²SCAN and HSE06 on the channel's crystal in our DFT code (4 atoms): 11 s on 16 vCPUs (Intel Xeon).", "melt, quench and vibrations of the glass with PET-MAD, 6 runs (125 atoms): 1,431 to 3,516 s each on 4 vCPUs (AMD EPYC, Intel Xeon).", "r²SCAN relaxation of the glass in our DFT code, 6 runs (125 atoms): 185 to 654 s each on 16 vCPUs (AMD EPYC, Intel Xeon).", "levels of the glass in our DFT code, once with HSE06 and twice with dielectric-dependent PBE0, 6 runs (125 atoms): 289 to 630 s each on 16 vCPUs (AMD EPYC, Intel Xeon).", "melt and quench of the insulator on the channel with PET-MAD, 10 runs (307 atoms): 743 to 2,523 s each on 16 vCPUs (AMD EPYC, Intel Xeon).", "r²SCAN relaxation of the stack in our DFT code, 10 runs (397 atoms): 287 to 835 s each on 16 vCPUs (AMD EPYC, Intel Xeon)."]}